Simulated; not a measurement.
{"property": "cleavage", "host": "ZrAl3", "host_structure": "D0₂₃", "plane": "(1 1 0)", "series": ["The cleavage of D0₂₃ ZrAl3", "The cleavage of D0₂₃ crystals on (1 1 0)"], "definition": "The work of separation is the energy to part the crystal at a cut, per unit area, and so is the sum of the two new faces' energies. The rigid one moves the two sides apart with no atom relaxed, and the traction is its slope with the opening. The cut is the one with the lowest relaxed work that was found in the plane's own cell, and the lowest work also counts any wider cell that was searched. Griffith's toughness is the stress intensity at which a sharp mode-I crack on this plane releases the lowest work, by anisotropic elasticity in plane strain. It is given as a range over the directions of the crack's front. It leaves out lattice trapping and plastic flow, so a ductile metal's real toughness is far higher. The z axis is the plane's normal, so a slab's upper face is (1 1 0).", "method": "r²SCAN in VASP 6.6.1 (a patched build), on 48 atoms that are 17.0 Å thick, in a cell of 5.66 × 9.06 Å at 72°, with about 12.5 Å of vacuum once they're apart. The learned potential PET-MAD ranked 21 cuts of the plane's own cell, and searched the lowest for other forms, in 184 relaxations from shakes and bursts of heat. No wider cell was searched. r²SCAN then relaxed the starts that are listed, and every value and structure here is DFT's. No atom was added or removed, and a reconstruction of a longer period would be missed. Proposed forms in which a layer peels off were left out, since in a metastable crystal they begin another phase. So were clean faces on which the search's heat or hard shakes had put an atom on another element's site, or sunk one metal below another, which takes diffusion. The slab's middle, with 12 of its atoms, was held as in the crystal. The rest was relaxed on 12 k-points, and the energy is on 32 k-points, with Methfessel–Paxton smearing of 0.2 eV and, where its faces differ, a dipole correction. A relaxation had that only if the slab has a gap and its two vacuum levels differ by over 1 eV. The closed cell has the same points in the plane, and its cut was opened by lengthening its third vector, with fewer points along that as it opens, which can move the curve's tail by up to 3% of the work. All values are from plane waves to 600 eV and the PAW datasets Zr_sv_GW and Al. Stresses were corrected for the basis's Pulay stress. Moments, parallel on each face, were tried on any d elements among the atoms that lose bonds. A magnetic state is given if it's over 4 meV lower, so where moments are just setting in, a traction can be too high by a few per cent of the peak. PBEsol, RPBE and r²SCAN+rVV10 repeated the key energies, and the traction at r²SCAN's peak, as single points on its structures, strained to their own lattices, but for r²SCAN+rVV10, which is on r²SCAN's. The other functionals had the starting moments of r²SCAN's magnetic states, and tried no others. Bader's charges are from critic2. Neighbours are listed out to 3.45 Å, or to 1.22 times the nearest one's distance if that is more, and gaps are those on the k-mesh. There is no spin–orbit coupling, zero-point motion or temperature.", "known_errors": "The main method missed its check against published measurements, most of them taken from abstracts or at second hand: Griffith's toughness was off by 64% (1.3 MPa√m) at the median of 12 measured planes of metallic crystals, and too low in 9, as plastic flow adds to the real one, and the order was right in 60% of the pairs whose measurements differ by over 30%. The plane of lowest toughness was one that is seen to cleave most readily in 36 of 47 crystals. In a sample of planes, a finer k-mesh or a thicker slab moved the work by under 1%, but by 3% where a face reconstructs deeply. Single points in a second code, our DFT code, on the same structures gave most works within 2%, and all within about 4%. With dispersion a slab still attracts its images: twice the vacuum raised such functionals' works by up to 0.013 J/m², which is 3% of a layered crystal's. A harder search of the wider cells was then added wherever a wider form competes, except in metallic elements, but such a plane may have a still lower one. The traction is that of the cut of the lowest rigid work, and on the learned potential another cut's peak is over 10% lower in 4% of planes.", "doubts": ["Some of these results are doubtful; see the notes after them."], "rigid_work_of_separation_J_per_m2": {"r2SCAN": 3.82, "PBEsol": 3.96, "RPBE": 3.3, "r2SCAN+rVV10": 4.18}, "relaxed_work_of_separation_J_per_m2": {"r2SCAN": 3.28, "PBEsol": 3.44, "RPBE": 2.8, "r2SCAN+rVV10": 3.64}, "agreement_on_the_lowest_work": "The methods span 0.84 J/m², or 26% of their mean size.", "peak_traction_GPa": {"r2SCAN": 24.4, "PBEsol": 24.0, "RPBE": 21.3, "r2SCAN+rVV10": 25.0}, "agreement_on_the_traction": "The methods span 3.7 GPa, or 16% of their mean size.", "opening_at_the_peak_r2SCAN_ang": 0.66, "Griffith_toughness_r2SCAN_MPa_sqrt_m": [0.87, 0.88], "stiffness_along_the_normal_r2SCAN_GPa": 259, "cut": {"bonds_broken_in_the_cell": "4 Al–Al of 2.83 Å, 4 Zr–Al of 2.83 Å, 4 Zr–Al of 2.86 Å, 4 Al–Al of 2.93 Å, 4 Al–Al of 2.94 Å, 4 Zr–Al of 3.02 Å", "outermost_atoms": "2 Al on both faces", "shape": "it shares one atomic plane's atoms between the sides", "bonds_broken_per_nm2": 49.3, "rigid_work_per_broken_bond_r2SCAN_eV": 0.48}, "perfect_crystal_r2SCAN": {"space_group": "I4/mmm (139)", "conventional_cell_to_which_the_indices_refer": {"a_ang": 3.999, "c_ang": 17.208}, "atoms": [{"element": "Al", "neighbours_ang": "4 Al at 2.828, 4 Zr at 2.858, 4 Al at 2.944", "bader_charge_e": -0.33}, {"element": "Al", "neighbours_ang": "4 Al at 2.828, 4 Al at 2.929, 4 Zr at 3.017", "bader_charge_e": -0.23}, {"element": "Zr", "neighbours_ang": "4 Al at 2.830, 4 Al at 2.858, 4 Al at 3.017", "bader_charge_e": 0.81}, {"element": "Al", "neighbours_ang": "4 Zr at 2.830, 4 Al at 2.929, 4 Al at 2.944", "bader_charge_e": -0.26}]}, "rigid_opening_r2SCAN": {"columns": ["opening_ang", "energy_J_per_m2", "traction_GPa", "largest_moment_muB"], "rows": ["0 | 0.0 | -0.02 | –", "0.15 | 0.093 | 11.7 | –", "0.3 | 0.326 | 18.8 | –", "0.45 | 0.64 | 22.7 | –", "0.6 | 0.994 | 24.3 | –", "0.66 | 1.14 | 24.4 | –", "0.8 | 1.48 | 23.9 | –", "1.05 | 2.042 | 20.7 | –", "1.4 | 2.649 | 14.0 | –", "1.9 | 3.165 | 7.45 | –", "2.6 | 3.487 | 3.7 | 0.14", "3.6 | 3.715 | 1.27 | 0.16", "apart | 3.815 | – | 0.18"]}, "starts_on_the_coarser_mesh_r2SCAN": [{"start": "the rigid cut", "cut": {"bonds_broken_in_the_cell": "6 Al–Al of 2.83 Å, 6 Zr–Al of 2.83 Å, 4 Zr–Al of 2.86 Å, 8 Al–Al of 2.93 Å, 4 Al–Al of 2.94 Å, 6 Zr–Al of 3.02 Å", "outermost_atoms": "1 Zr + 2 Al on the upper face and 1 Al on the lower", "shape": "the sides interlock by 1.41 Å"}, "work_J_per_m2": 3.47, "ended": "with atoms on other sites"}, {"start": "the rigid cut", "cut": {"bonds_broken_in_the_cell": "4 Al–Al of 2.83 Å, 4 Zr–Al of 2.83 Å, 4 Zr–Al of 2.86 Å, 4 Al–Al of 2.93 Å, 4 Al–Al of 2.94 Å, 4 Zr–Al of 3.02 Å", "outermost_atoms": "1 Zr + 1 Al on both faces", "shape": "it shares one atomic plane's atoms between the sides"}, "work_J_per_m2": 3.46}, {"start": "another start's end, with its atoms renumbered", "cut": {"bonds_broken_in_the_cell": "4 Al–Al of 2.83 Å, 4 Zr–Al of 2.83 Å, 4 Zr–Al of 2.86 Å, 4 Al–Al of 2.93 Å, 4 Al–Al of 2.94 Å, 4 Zr–Al of 3.02 Å", "outermost_atoms": "1 Zr + 1 Al on both faces", "shape": "it shares one atomic plane's atoms between the sides"}, "work_J_per_m2": 3.46}, {"start": "the rigid cut", "work_J_per_m2": 3.57}, {"start": "the potential's lowest", "work_J_per_m2": 3.28, "ended": "as the one given"}, {"start": "a shake of the best", "work_J_per_m2": 3.28}], "relaxed_slab_r2SCAN": {"work_function_eV": 3.99, "outermost_atoms_of_either_face": [{"element": "Al", "depth_ang": 0.0, "moved_outwards_ang": -0.23, "moved_sideways_ang": 0.0, "neighbours_ang": "1 Al at 2.688, 2 Al at 2.766, 2 Al at 2.828, 2 Zr at 2.876", "bader_charge_e": -0.25}, {"element": "Al", "depth_ang": 1.07, "moved_outwards_ang": 0.11, "moved_sideways_ang": 0.02, "neighbours_ang": "2 Al at 2.766, 2 Zr at 2.832, 2 Al at 2.927, 1 Zr at 2.944, 2 Al at 3.017", "bader_charge_e": -0.24}, {"element": "Zr", "depth_ang": 1.22, "moved_outwards_ang": -0.03, "moved_sideways_ang": 0.07, "neighbours_ang": "1 Al at 2.795, 4 Al at 2.828, 2 Al at 2.876, 2 Al at 2.992", "bader_charge_e": 0.89}, {"element": "Al", "depth_ang": 2.43, "moved_outwards_ang": 0.17, "moved_sideways_ang": 0.01, "neighbours_ang": "1 Al at 2.805, 2 Zr at 2.824, 1 Al at 2.851, 2 Zr at 2.911, 2 Al at 2.927, 1 Al at 2.978, 2 Al at 3.017", "bader_charge_e": -0.37}], "structure": {"cell_ang": [[5.655, 0.0, 0.0], [2.828, 8.604, 0.0], [0.0, 0.0, 29.5]], "atoms_ang": ["Al 0.000 2.181 7.552", "Al 0.000 -2.181 7.552", "Al 1.414 -4.302 9.165", "Al 4.242 -4.302 9.165", "Zr 2.828 -2.113 7.695", "Zr 2.828 -15.095 7.695", "Al 4.242 -4.302 6.477", "Al 4.242 -12.906 6.477", "Al 1.402 0.000 8.911", "Al 4.253 0.000 8.911", "Al 4.242 -4.302 11.922", "Al 7.069 -4.302 11.922", "Zr 5.655 -2.003 10.490", "Zr 5.655 -15.205 10.490", "Al 5.655 -6.464 10.490", "Al 5.655 -10.744 10.490", "Al 4.241 0.000 11.889", "Al 7.070 0.000 11.889", "Al 7.069 -4.302 14.733", "Al 9.897 -4.302 14.733", "Zr 8.483 -2.043 13.319", "Zr 8.483 -15.165 13.319", "Al 8.483 -6.443 13.319", "Al 8.483 -10.765 13.319", "Al 7.069 0.000 14.733", "Al 9.897 0.000 14.733", "Al 9.897 -4.302 17.544", "Al 12.725 -4.302 17.544", "Zr 11.311 -2.043 16.147", "Zr 11.311 -15.165 16.147", "Al 11.311 -6.443 16.147", "Al 11.311 -10.765 16.147", "Al 9.898 0.000 17.577", "Al 12.724 0.000 17.577", "Al 12.725 -4.302 20.301", "Al 15.553 -4.302 20.301", "Zr 14.139 -2.003 18.976", "Zr 14.139 -15.205 18.976", "Al 14.139 -6.464 18.976", "Al 14.139 -10.744 18.976", "Al 12.736 0.000 20.555", "Al 15.541 0.000 20.555", "Al 15.553 -4.302 22.989", "Al 18.380 -4.302 22.989", "Zr 16.966 -2.113 21.771", "Zr 16.966 -15.095 21.771", "Al 16.966 -6.423 21.914", "Al 16.966 -10.785 21.914"]}}, "notes_on_the_results": {"doubts": ["From either of two starts, a single point for PBEsol's value kept under half the moments of the state that it repeats, so it may be another magnetic state's.", "r²SCAN gave the host's atoms at the faces moments of up to 0.18 μB, though the crystal isn't a magnet. It tends to overstate metals' magnetism."]}, "run_times": ["r²SCAN relaxation of the crystal, in VASP (8 atoms): 1,007 s on 32 vCPUs (Intel Xeon).", "a search of cuts and their faces on the learned potential PET-MAD (48 atoms): 618 s on 16 vCPUs (Intel Xeon).", "r²SCAN relaxation of a slab, in VASP, 6 runs (48 atoms): 922 to 6,087 s each on 32 vCPUs (AMD EPYC, Intel Xeon).", "r²SCAN trial of moments, in VASP (48 atoms): 1,570 s on 32 vCPUs (AMD EPYC).", "r²SCAN relaxation of a slab, from a shake, in VASP (48 atoms): 1,514 s on 32 vCPUs (AMD EPYC).", "r²SCAN single point of a slab, in VASP, 5 runs (48 atoms): 472 to 2,258 s each on 32 vCPUs (AMD EPYC, Intel Xeon).", "r²SCAN single point of the closed cell, in VASP (48 atoms): 1,094 s on 32 vCPUs (AMD EPYC).", "r²SCAN single point of a partly opened cut, in VASP, 11 runs (48 atoms): 738 to 4,347 s each on 32 vCPUs (AMD EPYC, Intel Xeon).", "PBEsol relaxation of the crystal, in VASP (8 atoms): 119 s on 32 vCPUs (AMD EPYC).", "PBEsol single point of the closed cell, in VASP (48 atoms): 940 s on 32 vCPUs (AMD EPYC).", "PBEsol single point of a slab, in VASP, 3 runs (48 atoms): 869 to 2,243 s each on 32 vCPUs (AMD EPYC).", "PBEsol single point of a partly opened cut, in VASP (48 atoms): 583 s on 32 vCPUs (AMD EPYC).", "RPBE relaxation of the crystal, in VASP (8 atoms): 197 s on 32 vCPUs (AMD EPYC).", "RPBE single point of the closed cell, in VASP (48 atoms): 419 s on 32 vCPUs (AMD EPYC).", "RPBE single point of a slab, in VASP, 3 runs (48 atoms): 1,288 to 2,366 s each on 32 vCPUs (AMD EPYC, Intel Xeon).", "RPBE single point of a partly opened cut, in VASP (48 atoms): 960 s on 32 vCPUs (Intel Xeon).", "r²SCAN+rVV10 single point of the closed cell, in VASP (48 atoms): 1,033 s on 32 vCPUs (AMD EPYC).", "r²SCAN+rVV10 single point of a slab, in VASP, 2 runs (48 atoms): 1,745 to 2,667 s each on 32 vCPUs (AMD EPYC).", "r²SCAN+rVV10 single point of a partly opened cut, in VASP (48 atoms): 1,298 s on 32 vCPUs (AMD EPYC).", "r²SCAN phonons and stiffness of the unstrained crystal, in VASP (32 atoms): 8,121 s on 32 vCPUs (Intel Xeon)."]}